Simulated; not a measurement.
{"material": "amorphous SiO₂/largely crystalline HfO₂ with an oxide layer of 75% Mg and 25% Li", "family": "dipole layers between amorphous silica and largely crystalline hafnia", "design": {"dopant": "Mg", "codopant": "Li", "share": 25}, "added_cations_1e14_per_cm2": {"Li": 1.81, "Mg": 5.44}, "method": "Learned potentials made this structure. NEP89 quenched the two films, and PET-MAD relaxed them, and then, with every mass set to 25 u, melted the middle of the stack at 5000 K, held it at 3200 K for 4.5 ps, cooled it to 1400 K in 9 ps and then to 100 K, and relaxed it. r²SCAN at 500 eV (PAW, Γ point, dipole correction) then relaxed it for up to 12 steps, towards 0.12 eV/Å. Atoms tagged 0 stayed where the potentials put them, and those tagged 2 moved as one body. The undoped stacks' and crystalline oxides' values were calculated beforehand in the DFT code, with the same PAW files. A threshold shift is the vacuum step of a blank, which is the same stack with a layer of HfO₂, less this stack's.", "check_against_measurements": "This method missed its check: for six elements, differences between mean shifts were 0.32 V off, where 0.25 was allowed and predicting no change gives 0.44. That supports a large change's direction, and not its size. The other quantities are unchecked. No measured shift was compared for Li.", "limits": "There is no silicon channel, gate metal or fixed charge, and the layer was put at the interface by hand. The potentials have no explicit long-range electrostatics. PET-MAD's energies favour large dipoles more than r²SCAN's do, so it probably exaggerates differences between layers. The slab's free faces can set its gap. The melt's height is fixed by an assumed volume for each oxide, which the added thickness mostly repeats.", "note": "This is one small glass. Its step scatters from glass to glass by 0.6 to 1.2 V, depending on the layer, so only the mean of many is a prediction. A state's shares are as the DFT code divides it among the atoms, and another division would give other shares.", "zero_of_the_shifts": "The blank only adds HfO₂ to HfO₂, which should shift nothing, yet its vacuum step lies 0.26 ± 0.05 V from that of the stack with no layer, for an unknown cause. So the zero of these shifts is unsure by about that much, and those from the blank were mostly more negative than the measured ones.", "threshold_shift_of_all_cells_V": {"mean": -0.521, "standard_error": 0.086, "cells": 126, "mean_from_the_stack_with_no_layer": -0.262}, "r2SCAN": {"vacuum_step_hafnia_less_silica_eV": -0.538, "slab_gap_eV": 3.962, "highest_filled_state_shares": {"O": 0.95, "Si": 0.02, "Hf": 0.0, "Mg": 0.02, "Li": 0.01}, "lowest_empty_state_shares": {"O": 0.64, "Si": 0.13, "Hf": 0.1, "Mg": 0.09, "Li": 0.04}, "threshold_shift_V": -1.406, "largest_force_left_eV_per_angstrom": 0.608, "dopants": {"Li": {"effective_coordination_number": 2.95, "oxygen_bond_angstrom": 1.855, "share_of_its_oxygens_on_Si": 0.83, "share_of_its_oxygens_on_Hf": 0.5}, "Mg": {"effective_coordination_number": 4.03, "oxygen_bond_angstrom": 2.022, "share_of_its_oxygens_on_Si": 0.58, "share_of_its_oxygens_on_Hf": 0.54}}, "Si_O_Si_bridges": 41, "oxygens_on_one_Si": 14, "O_O_bonds": 0}, "structure_from_the_learned_potentials": {"cell_angstrom": [10.5, 10.5, 28.0], "elements": "O O O O O Si Si O Si Si Si Si O O O O O O Si O O O Si O Si Si O Si Si O O O O O O Si O O O O Si O O O O Si Si Si O O O Si Si Si O O O O O O O Si O O O Si O O Si Si O O Hf Hf O Hf Hf O Hf O O O O O Hf O O O O Hf O O Hf Hf Hf Hf Hf O Hf O O Hf Hf O O O O O O O O Hf O O Hf O Hf O O O O O Hf O O Hf O O O O O Hf O O O O Hf O Hf O O O Hf O O Mg Mg Li O O O Mg O Mg O Mg O Li Mg", "tags": "111000101010110100111100010011000101110011101011010100111101110001110000212121122211121111122121111122212111222222222221211111122122211121121222111111111111111", "positions_angstrom": [[7.669, 0.63, 9.93], [1.208, 7.883, 9.578], [8.45, 0.04, 12.341], [3.056, 2.138, 5.208], [9.836, 2.84, 7.501], [6.588, 8.017, 8.458], [9.097, 6.901, 12.003], [6.633, 6.939, 7.253], [2.785, 8.237, 9.281], [5.746, 5.693, 6.765], [3.168, 4.306, 14.203], [9.728, 3.36, 5.946], [9.583, 9.458, 10.247], [2.989, 1.239, 11.026], [7.892, 8.933, 8.303], [3.454, 4.131, 10.867], [4.562, 0.267, 6.375], [6.863, 2.815, 7.441], [6.217, 7.754, 11.423], [1.078, 2.984, 11.504], [2.394, 4.159, 15.584], [6.376, 7.269, 9.882], [1.737, 2.535, 6.042], [1.404, 1.349, 7.118], [3.181, 6.99, 6.621], [0.486, 6.464, 9.805], [0.522, 5.616, 8.45], [4.098, 9.515, 7.242], [9.836, 9.802, 11.81], [4.0, 9.948, 13.11], [2.936, 9.624, 8.394], [5.341, 8.984, 8.131], [10.031, 4.957, 6.072], [0.605, 0.303, 11.921], [1.696, 6.51, 6.22], [1.392, 1.466, 11.018], [3.592, 8.526, 10.589], [2.393, 7.81, 13.246], [3.284, 7.019, 8.256], [5.412, 4.876, 8.127], [2.039, 4.293, 11.492], [0.599, 1.48, 9.584], [3.92, 2.96, 13.62], [1.871, 3.975, 6.81], [2.051, 4.751, 13.082], [6.883, 3.196, 5.846], [9.315, 4.408, 14.256], [4.589, 6.68, 15.39], [3.531, 8.483, 6.119], [6.03, 6.117, 15.74], [0.426, 2.668, 5.086], [3.876, 8.306, 13.289], [5.512, 3.273, 8.241], [0.095, 1.511, 8.073], [9.487, 6.629, 10.443], [7.525, 7.146, 12.21], [1.255, 5.667, 10.999], [9.951, 8.273, 12.47], [6.562, 4.777, 5.716], [6.292, 9.388, 11.276], [5.882, 1.252, 11.95], [8.657, 10.076, 9.104], [9.449, 0.382, 7.976], [4.343, 6.039, 6.041], [8.344, 2.953, 5.238], [7.077, 0.312, 11.48], [5.783, 2.778, 9.708], [4.993, 7.457, 12.387], [0.892, 5.282, 6.912], [4.426, 1.811, 5.999], [4.299, 2.592, 7.422], [5.72, 2.302, 5.151], [7.591, 1.761, 22.484], [0.603, 2.642, 18.777], [2.338, 0.618, 22.904], [0.726, 8.014, 18.735], [4.09, 1.768, 22.484], [5.68, 6.965, 18.873], [9.393, 0.103, 17.65], [2.335, 5.872, 22.912], [0.588, 3.021, 20.905], [9.338, 8.311, 22.853], [7.708, 6.402, 17.568], [3.805, 6.701, 16.818], [4.073, 2.819, 18.865], [5.843, 0.618, 22.907], [5.72, 1.638, 18.579], [4.557, 8.158, 14.775], [2.476, 1.686, 18.54], [7.626, 2.729, 18.756], [7.809, 1.35, 17.048], [0.586, 5.547, 21.097], [4.086, 7.022, 22.481], [6.002, 0.048, 17.364], [9.339, 9.679, 21.375], [5.939, 5.377, 17.656], [7.642, 7.978, 18.814], [4.211, 4.182, 17.433], [9.501, 5.475, 17.523], [7.647, 9.301, 17.23], [9.336, 5.87, 22.914], [0.587, 1.764, 22.484], [5.839, 9.682, 21.378], [7.792, 3.878, 14.119], [5.838, 5.874, 22.911], [2.344, 9.409, 19.243], [0.506, 9.361, 17.261], [2.309, 4.148, 19.254], [7.59, 0.296, 21.086], [5.837, 3.06, 22.858], [9.339, 3.056, 22.867], [2.337, 9.685, 21.375], [2.335, 8.313, 22.847], [0.587, 8.273, 20.894], [7.589, 7.018, 22.484], [0.587, 0.3, 21.089], [9.338, 4.428, 21.392], [7.597, 3.019, 20.905], [5.834, 8.314, 22.853], [5.644, 1.184, 15.543], [4.089, 8.274, 20.895], [0.715, 6.539, 17.199], [2.317, 5.291, 17.512], [2.49, 6.866, 18.92], [9.507, 6.94, 19.028], [4.068, 1.076, 14.374], [9.267, 5.479, 15.478], [7.593, 8.268, 20.897], [4.087, 5.546, 21.098], [5.9, 9.456, 19.209], [4.091, 0.3, 21.091], [5.838, 4.434, 21.389], [2.34, 3.059, 22.859], [9.335, 1.563, 19.12], [9.254, 4.123, 19.153], [5.957, 4.105, 19.329], [0.586, 7.02, 22.481], [10.392, 3.273, 14.311], [4.028, 8.239, 18.724], [9.337, 0.613, 22.905], [9.29, 9.412, 19.278], [7.59, 5.546, 21.097], [2.335, 4.432, 21.388], [4.09, 3.021, 20.902], [9.68, 5.718, 12.981], [1.13, 6.503, 13.032], [4.594, 2.668, 11.246], [7.412, 5.738, 14.733], [4.084, 5.615, 14.278], [0.336, 1.428, 17.09], [4.162, 9.691, 17.246], [2.173, 0.117, 17.284], [0.59, 4.004, 17.319], [1.077, 2.62, 15.673], [7.345, 3.893, 17.124], [7.188, 2.619, 15.565], [2.542, 1.104, 15.484], [7.551, 2.344, 9.209], [4.202, 10.225, 11.176]]}, "structure_after_r2SCAN": {"cell_angstrom": [10.5, 10.5, 28.0], "elements": "O O O O O Si Si O Si Si Si Si O O O O O O Si O O O Si O Si Si O Si Si O O O O O O Si O O O O Si O O O O Si Si Si O O O Si Si Si O O O O O O O Si O O O Si O O Si Si O O Hf Hf O Hf Hf O Hf O O O O O Hf O O O O Hf O O Hf Hf Hf Hf Hf O Hf O O Hf Hf O O O O O O O O Hf O O Hf O Hf O O O O O Hf O O Hf O O O O O Hf O O O O Hf O Hf O O O Hf O O Mg Mg Li O O O Mg O Mg O Mg O Li Mg", "tags": "111000101010110100111100010011000101110011101011010100111101110001110000212121122211121111122121111122212111222222222221211111122122211121121222111111111111111", "positions_angstrom": [[7.736, 0.648, 9.966], [1.204, 7.876, 9.536], [8.572, 0.007, 12.366], [3.056, 2.138, 5.208], [9.836, 2.84, 7.501], [6.588, 8.017, 8.458], [9.311, 6.901, 12.081], [6.633, 6.939, 7.253], [2.777, 8.237, 9.276], [5.746, 5.693, 6.765], [3.618, 4.327, 14.157], [9.728, 3.36, 5.946], [9.624, 9.445, 10.234], [3.073, 1.204, 11.021], [7.892, 8.933, 8.303], [3.62, 4.1, 10.778], [4.562, 0.267, 6.375], [6.863, 2.815, 7.441], [6.409, 7.763, 11.436], [1.255, 3.038, 11.511], [2.96, 4.165, 15.596], [6.466, 7.271, 9.89], [1.737, 2.535, 6.042], [1.404, 1.349, 7.118], [3.181, 6.99, 6.621], [0.587, 6.426, 9.832], [0.522, 5.616, 8.45], [4.098, 9.515, 7.242], [9.951, 9.809, 11.785], [4.354, 9.9, 13.236], [2.936, 9.624, 8.394], [5.341, 8.984, 8.131], [10.031, 4.957, 6.072], [0.694, 0.337, 11.872], [1.696, 6.51, 6.22], [1.489, 1.514, 10.994], [3.518, 8.481, 10.622], [2.763, 7.787, 13.62], [3.284, 7.019, 8.256], [5.412, 4.876, 8.127], [2.263, 4.326, 11.498], [0.641, 1.543, 9.58], [4.298, 2.958, 13.528], [1.871, 3.975, 6.81], [2.453, 4.813, 13.075], [6.883, 3.196, 5.846], [9.759, 4.471, 14.356], [5.2, 6.545, 15.394], [3.531, 8.483, 6.119], [6.594, 5.889, 15.749], [0.426, 2.668, 5.086], [4.255, 8.262, 13.476], [5.512, 3.273, 8.241], [0.095, 1.511, 8.073], [9.621, 6.537, 10.523], [7.74, 7.211, 12.213], [1.469, 5.701, 11.006], [10.172, 8.3, 12.454], [6.562, 4.777, 5.716], [6.416, 9.398, 11.276], [6.074, 1.285, 12.096], [8.67, 10.069, 9.113], [9.449, 0.382, 7.976], [4.343, 6.039, 6.041], [8.344, 2.953, 5.238], [7.194, 0.31, 11.527], [5.814, 2.731, 9.689], [5.134, 7.458, 12.32], [0.892, 5.282, 6.912], [4.426, 1.811, 5.999], [4.299, 2.592, 7.422], [5.72, 2.302, 5.151], [8.29, 1.656, 22.559], [1.296, 2.561, 18.85], [3.037, 0.512, 22.978], [1.388, 7.952, 18.817], [4.79, 1.662, 22.559], [6.377, 6.896, 18.903], [10.062, 0.049, 17.714], [3.034, 5.766, 22.986], [1.287, 2.915, 20.98], [10.037, 8.205, 22.928], [8.375, 6.421, 17.472], [4.407, 6.646, 16.812], [4.739, 2.757, 18.937], [6.542, 0.512, 22.982], [6.382, 1.58, 18.631], [5.22, 8.035, 14.779], [3.16, 1.611, 18.597], [8.321, 2.65, 18.851], [8.47, 1.32, 17.118], [1.285, 5.441, 21.172], [4.785, 6.916, 22.556], [6.656, 0.006, 17.409], [10.038, 9.573, 21.45], [6.612, 5.287, 17.724], [8.305, 7.929, 18.857], [4.879, 4.124, 17.49], [10.177, 5.393, 17.65], [8.32, 9.262, 17.28], [10.035, 5.764, 22.989], [1.286, 1.658, 22.559], [6.539, 9.577, 21.453], [8.266, 3.93, 14.311], [6.537, 5.768, 22.986], [3.033, 9.321, 19.317], [1.187, 9.31, 17.348], [2.998, 4.067, 19.323], [8.29, 0.19, 21.161], [6.537, 2.954, 22.933], [10.038, 2.95, 22.942], [3.036, 9.579, 21.45], [3.034, 8.207, 22.922], [1.286, 8.167, 20.969], [8.288, 6.913, 22.558], [1.286, 0.194, 21.164], [10.037, 4.323, 21.467], [8.297, 2.913, 20.98], [6.533, 8.208, 22.928], [6.232, 1.161, 15.587], [4.788, 8.168, 20.97], [1.374, 6.482, 17.33], [2.991, 5.245, 17.578], [3.19, 6.792, 18.988], [10.127, 6.846, 19.108], [4.68, 1.119, 14.37], [10.001, 5.51, 15.583], [8.292, 8.162, 20.972], [4.786, 5.44, 21.173], [6.594, 9.386, 19.255], [4.791, 0.194, 21.166], [6.537, 4.328, 21.464], [3.039, 2.953, 22.934], [10.028, 1.469, 19.2], [9.949, 4.026, 19.252], [6.637, 4.029, 19.391], [1.285, 6.915, 22.556], [10.874, 3.339, 14.368], [4.699, 8.184, 18.795], [10.036, 0.507, 22.98], [9.978, 9.318, 19.331], [8.289, 5.44, 21.172], [3.034, 4.326, 21.462], [4.789, 2.916, 20.977], [9.977, 5.774, 13.07], [1.472, 6.561, 13.135], [4.733, 2.652, 11.298], [8.344, 6.328, 15.672], [4.616, 5.569, 14.236], [0.994, 1.384, 17.131], [4.84, 9.623, 17.295], [2.825, 0.091, 17.284], [1.256, 3.948, 17.412], [1.609, 2.655, 15.709], [8.109, 3.889, 17.26], [7.796, 2.639, 15.68], [3.2, 1.137, 15.529], [7.573, 2.367, 9.239], [4.145, 10.119, 11.289]]}, "run_times": ["melt and quench of 2 cells with the learned potential PET-MAD, 64 runs (159 atoms): 2,486 to 4,878 s each on 4 vCPUs (AMD EPYC, Intel Xeon).", "r²SCAN relaxation, 127 runs (159 atoms): 87 to 1,360 s each on 16 vCPUs (AMD EPYC, Intel Xeon).", "HSE06 single point, 4 runs (159 atoms): 569 to 758 s each on 16 vCPUs (Intel Xeon)."]}